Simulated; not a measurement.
{"formula": "BiAlIrO6", "space_group": "P-31c", "property": "electric field gradients and quadrupole couplings", "method": {"name": "r²SCAN", "program": "dft", "known_error": "These runs use the DFT code's usual PAW data, as the ground state did."}, "notes": ["Spin–orbit coupling is left out, which can move the gradients at and beside Bi and Ir. In our tests it moved some heavy elements' by next to nothing, and Bi's in Bi₂Se₃ by over half.", "The gradient at Ir depends on how its open d shell is filled, which spin–orbit coupling, left out here, can change. In our tests on four salts of Fe with nearly degenerate d orbitals, the splittings were mostly 1.6 to 3 times too large.", "The remaining notes are on the crystal's structure and ground state.", "The magnetic orders were compared without spin–orbit coupling, which is strong on Ir, and can change which is lowest.", "r²SCAN can choose the wrong magnetic order, or give one to a crystal that really has none."], "caution": "The crystal's structure or ground state is in some doubt; see the notes after the results.", "structure": {"cell": {"a": 5.059, "c": 9.834}, "sites": [["Bi", "2b", 0, 0, 0], ["Al", "2c", "1/3", "2/3", 0.25], ["Ir", "2d", "2/3", "1/3", 0.25], ["O", "12i", 0.0043, 0.3724, 0.1434]], "relaxed_in": "r²SCAN", "starting_structure": "a calculated one from the Alexandria database"}, "values": {"sites": {"Bi": {"Vzz_1e21_V_per_m2": -12.8, "asymmetry": 0.11, "Vzz_axis": "along c", "isotope": "209Bi", "quadrupole_coupling_size_MHz": 131, "highest_NQR_line_MHz": 21.7}, "Al": {"Vzz_1e21_V_per_m2": 0.29, "asymmetry": 0.3, "isotope": "27Al", "quadrupole_coupling_size_MHz": 1.04, "highest_NQR_line_MHz": 0.306}, "Ir": {"Vzz_1e21_V_per_m2": 6.42, "asymmetry": 0.23, "isotope": "191Ir", "quadrupole_coupling_size_MHz": 127, "highest_NQR_line_MHz": 63.9}, "O": {"Vzz_1e21_V_per_m2": 7.51, "asymmetry": 0.47, "isotope": "17O", "quadrupole_coupling_size_MHz": 4.65, "highest_NQR_line_MHz": 1.34}}}, "ground_state": {"method": "r²SCAN", "program": "dft", "energy_above_hull_meV_per_atom": 24, "magnetic_order": "antiferromagnetic"}, "notes_on_the_results": {"notes": ["The gradients are for atoms at rest. Vzz is the tensor's principal value of largest size. A coupling is the size of eQVzz/h, for the isotope's tabulated quadrupole moment Q (Stone, IAEA, INDC(NDS)-0833, 2021, and for Bi arXiv:2503.19488).", "Among the atoms of Bi, Vzz lies along 2 different directions.", "By Löwdin's projections in the DFT code, Bi's p orbital along the axis of Vzz holds 0.51 electrons, and the two across it 0.47 each on average. These counts move charge from anions to cations, so they compare only between sites with like neighbours, and to about 0.03 electron. In our tests an imbalance of under 0.2 electron followed the gradient poorly.", "The gradient at Ir is less sure than the known error says.", "The gradients are those of the magnetic state, whose order, uneven filling of the orbitals or slight distortion can give a site a gradient or an asymmetry that the structure's symmetry forbids. Where it makes a site's atoms differ, the largest is given. Vzz runs from +7.17 to +7.51 at O. An NQR line leaves out the hyperfine field of that order, which would split it.", "The remaining notes are on the crystal's structure and ground state.", "Without a U, the gap in r²SCAN of a compound with moments on an open d shell can be several times too narrow."]}, "run_times": {"this_property": ["r²SCAN single point with electric field gradients (36 atoms, 90 k-points, spin-polarised): 74 s on 16 vCPUs (Intel Xeon).", "r²SCAN single point (36 atoms, 90 k-points, spin-polarised): 51 s on 16 vCPUs (AMD EPYC).", "Together these used 33 vCPU-minutes."]}}